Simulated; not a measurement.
{"formula": "Li2MnV(PO4)2", "space_group": "P2_1/m", "property": "magnetocrystalline anisotropy and orbital moments", "method": {"name": "r²SCAN with spin–orbit coupling, in the projected form, by second variation, without the spins' canting", "program": "dft", "known_error": "On insulators with first-row d³ or high-spin d⁵ ions in our tests, it missed the measured anisotropy by up to 0.35 meV per magnetic atom. On eight of those in the DFT code, second variation missed by up to 0.13 meV, which was half of that crystal's measured value, and gave the wrong sign for one with a tiny anisotropy. r²SCAN has no unique form for spins that can tilt. On 60 random magnets with small cells, in the DFT code but with older PAW data and coarser k-meshes, the spin–orbit part in its multicollinear form, which we trust less, differed from the projected form's by a median of 21%, and had the other sign for 6."}, "notes": ["Spin–orbit coupling is added to the collinear state by second variation. In r²SCAN the spin moments within atomic spheres are Mn ±4.21, V ±2.26 μB. This calculation leaves out the U, so its moments and gap differ from the ground state's. The magnetic atoms are taken to be those of Mn and V. Without spin–orbit coupling, and on a rough k-mesh, the gap is about 2.2 eV.", "The anisotropy is for 0 K, and includes the dipolar energy. We haven't tested the orbital moments against measurements.", "The remaining notes are on the crystal's structure and ground state.", "In our tests on oxides, the gap in r²SCAN with a U missed measured ones by 0.5 eV on average, and was about as often too wide as too narrow.", "r²SCAN+U can choose the wrong magnetic order, or give one to a crystal that really has none."], "caution": "Some of these results are doubtful; see the notes after them.", "values": {"anisotropy_constant_MJ_per_m3": 0.033, "anisotropy_energy_meV_per_magnetic_atom": 0.015, "easy_axis": "[1 0 0.29]", "hard_axis": "b", "direction_is_clear_of_the_known_error": false, "orbital_moments_μB": {"spins along [1 0 0.29]": {"Mn": 0.002, "V": -0.028}, "spins along [1 0 −0.70]": {"Mn": 0.002, "V": -0.028}}}, "structure": {"cell": {"a": 4.714, "b": 6.06, "c": 10.395, "beta": 90.08}, "sites": [["Li", "2a", 0, 0, 0], ["Li", "2d", 0.5, 0, 0.5], ["Mn", "2e", 0.0262, 0.25, 0.723], ["V", "2e", 0.4774, 0.25, 0.2235], ["P", "2e", 0.5895, 0.25, 0.9118], ["P", "2e", 0.9095, 0.25, 0.4074], ["O", "2e", 0.2326, 0.25, 0.4034], ["O", "2e", 0.2666, 0.25, 0.9067], ["O", "2e", 0.7123, 0.25, 0.0494], ["O", "2e", 0.7896, 0.25, 0.5451], ["O", "4f", 0.2269, 0.548, 0.6622], ["O", "4f", 0.2765, 0.5474, 0.1578]], "relaxed_in": "r²SCAN+U (U = 1.7 eV on Mn and 1 eV on V)", "starting_structure": "a calculated one from the Materials Project"}, "ground_state": {"method": "r²SCAN+U", "program": "dft", "energy_above_hull_meV_per_atom": 7, "magnetic_order": "antiferromagnetic"}, "notes_on_the_results": {"notes": ["In the calculated order, spins are opposed in all of the Mn–V pairs at 3.87 Å and in all at 3.89 Å. The real crystal's pattern can be another.", "The easiest direction comes out as [1 0 0.29]. Spins along [1 0 −0.70] cost 0.0151 meV per magnetic atom more, and along b, the hardest, 0.0579. The barrier between the first two is K = 0.0326 MJ/m³. K is less than semilocal functionals usually miss by in an insulator, so which direction is easier isn't settled.", "In meV per magnetic atom, the energy along [1 0 −0.70] less that along [1 0 0.29] is made of +0.0177 from spin–orbit coupling in second variation and −0.0026 from the dipolar fields between the atoms (without a sample's shape). Half the change in each element's spin–orbit energy is Li +0.0000, Mn +0.0101, V +0.0078, P −0.0004, O +0.0002. That splits what two elements cause together equally between them, and would add up to the first part if second order were exact.", "Orbital moments are means over a site's atoms, projected on orthogonalised (Löwdin) atomic orbitals, in second variation, and positive where parallel to the atom's spin.", "The dipolar part is summed over the spin density of the run without spin–orbit coupling. It leaves out each atom's field on itself, taking an atom to be all the points that lie nearest to it. With touching spheres as the atoms, it would be −0.0002 meV per magnetic atom, in place of −0.0026.", "In its projected form, r²SCAN sees the spin density only along the direction that is being tested, so a tilt of the spins away from that direction has no exchange field. Symmetry lets the spins cant when they lie along some of these directions. The projected form leaves out the energy of that canting, which can exceed the whole anisotropy, and reverse its sign. Second variation in the multicollinear form, which includes canting but can also give an ion a false anisotropy, above all one of spin ½, would make the whole energy along [1 0 −0.70] less that along [1 0 0.29] +0.0236 meV per magnetic atom, in place of +0.0151.", "The finest k-mesh has 288 points, with a smearing of 0.05 eV. The directions are compared by their free energies at that smearing. The PAW data and the cutoff, of 594 eV, are the defaults of the DFT code."]}, "run_times": {"this_property": ["r²SCAN single point (28 atoms, 36 k-points, spin-polarised): 82 s on 4 vCPUs (Intel Xeon).", "NumPy and SciPy, dipolar sum over the spin density: 47 s on 4 vCPUs (Intel Xeon).", "r²SCAN single point with force-theorem magnetic anisotropy, continued from the converged state, 3 runs (28 atoms, 36 k-points, spin-polarised): from 3.6 min to 15 min (288-point k-mesh for the non-self-consistent bands) on 4 vCPUs (Intel Xeon), summing to 31 min.", "Together these used 2.2 vCPU-hours."]}}